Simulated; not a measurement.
{"formula": "AgBiF4", "space_group": "P4/mmm", "property": "point defect", "of": {"defect": "Bi on Ag's site"}, "method": {"name": "HSE06 supercell at one k-point, with the atoms held where r²SCAN left them after a search in PBEsol, and corrected for its size", "program": "VASP 6.6.1, with our DFT code for the band gap and the permittivities, and pydefect 0.10.1 for the correction"}, "notes": ["Charges from +4 to +2 were calculated, in a supercell of 48 atoms whose images lie 9.8 Å apart. There, at one mean-value k-point, away from Γ, VASP relaxed ten defect structures with PBEsol, and then, with r²SCAN, the best at each charge that the defect held. A relaxation stops, often at its first step in the second functional, once it is predicted to gain under 4 meV more in the first or 8 meV in the second, and that gain is counted. One that runs out of steps may have up to 50 meV left. The size correction (after Kumagai and Oba) uses a static permittivity of 9 to 75 by axis.", "The remaining notes are on the crystal's structure and ground state.", "r²SCAN puts Cu's and Ag's filled d levels too high, so such a compound's gap is typically 1 to 2 eV too narrow, and can close.", "With spin–orbit coupling a gap in r²SCAN is usually too narrow, so it needn't be nearer the real one than the gap without."], "caution": "Some of these results are doubtful; see the notes after them.", "values": {"stable_charges": null, "transition_levels": null}, "structure": {"cell": {"a": 3.957, "c": 5.816}, "sites": [["Ag", "1a", 0, 0, 0], ["Bi", "1d", 0.5, 0.5, 0.5], ["F", "4i", 0, 0.5, 0.2734]], "relaxed_in": "r²SCAN", "starting_structure": "a calculated one, made by putting other elements into a structure from the Materials Project or the Crystallography Open Database and relaxing it with the learned potential PET-OMat"}, "ground_state": {"method": "r²SCAN", "program": "our DFT code", "energy_above_hull_meV_per_atom": 19, "magnetic_order": "none"}, "notes_on_the_results": {"notes": ["VASP then ran HSE06 on two of the defect's structures and on the perfect cell, with the atoms held. Those are the states that were stable in r²SCAN or might become so, and the hybrid hasn't tested any other charge. The valence-band top is the perfect cell's highest level, moved by r²SCAN's step from its k-point to the true top, and the gap of 3.8 eV is HSE06's by our DFT code. These values leave out spin–orbit coupling, which narrows the ground state's gap by 0.49 eV.", "Its levels in HSE06 aren't settled, since not every run finished soundly.", "Counting from the valence-band top, the study from r²SCAN's energies, in the same gap, has (+4/+2) unsettled at 2.31 eV; (+2/+1) not settled; (+1/0) not settled. Not all of that study's levels are settled.", "These further numbers aren't settled. HSE06 has only a state at a charge of +2, and so no level."], "on_the_method": {"known_error": "This sort of defect wasn't checked systematically, but donors' levels deeper than 0.1 eV were 0.3 eV from measured ones on average, and anion vacancies' 0.5 eV."}}, "run_times": {"this_property": ["Our DFT code, r²SCAN single point, 2 runs (6 atoms): 4 s (96 k-points) and 6 s (392 k-points) on 4 vCPUs (AMD EPYC).", "Our DFT code, HSE06 single point with band energies (6 atoms, 108 k-points, bands at 2 k-points): 16 s on 16 vCPUs (Intel Xeon).", "Our DFT code, r²SCAN single point with band energies (6 atoms, 216 k-points, bands at 4 k-points): 4 s on 4 vCPUs (AMD EPYC).", "Our DFT code, r²SCAN DFPT Γ-point phonons, permittivity and Born charges with their ground state (6 atoms, 150 k-points, further k-points of its own for the field's response): 51 s on 4 vCPUs (Intel Xeon).", "pydefect, finite-size charge corrections, 13 runs: 2 to 4 s each on 4 vCPUs (Intel Xeon), summing to 32 s.", "Its runs, timed or not, include those on the perfect crystal, and the semilocal search for the defect's structures."]}}